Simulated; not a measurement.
{"property": "adsorption energy", "adsorbate": "HNMe2", "adsorbate_name": "dimethylamine", "adsorbate_formula": "C2H7N", "surface": "bare tetragonal W₂N(001), of the β-Mo₂N type", "series": ["Adsorption of HNMe2 on the bare (100) faces of cubic nitrides and carbides, changing the compound"], "definition": "The energy of the slab with one adsorbate, less those of the relaxed clean slab and the free adsorbate, so that a negative one means binding. It has no zero-point, thermal or spin–orbit term.", "method": "Plane-wave PAW DFT, with a dipole correction and Gaussian smearing of 0.2 eV, extrapolated to none. r²SCAN+rVV10 relaxed the slabs at a cutoff of 570 eV with a shifted 2×2 mesh, and their energies are single points with a Γ-centred 3×3 mesh. rev-vdW-DF2 and vdW-DF2 each relaxed the lowest structure and its references again, with no search of its own (so a looser form may be lower in it) and with the slab scaled to its own lattice, at 510 eV (570 for vdW-DF2). The free adsorbate is in a box, at Γ with 0.01 eV of smearing, relaxed from a conformer that the learned potential OrbMol chose. The DFT code's cutoffs are the middle of a smooth edge, and its single points have its search for lower electronic states. The slab's runs have no spin.", "slab": "The slab was cut from the bulk crystal, with 4 atomic layers. The lowest 2 are held at the bulk's places. The best arrangements from annealing with the learned potential PET-MAD-S were at most 0.01 eV lower in DFT. Its cell has 64 W and 32 N, and one adsorbate on one side, which is 0.68 per nm².", "search": "The learned potential PET-MAD with D3 and another learned potential proposed poses from 240 starts and 48 further moves. DFT took a few steps in 10 trials, and went on to relax 4. The search was for the whole molecule, and didn't look for its reactions, whose products may lie much lower. Starts were put in contact, so a barrier may lie between the gas and a structure here.", "known_errors": "Against 5 measured energies of small molecules on RuO₂, IrO₂ and TiN, r²SCAN+rVV10 failed our check. It missed them by 0.47 eV on average (41% of their mean), mostly binding too strongly. The other methods' errors in the energies were 31% in rev-vdW-DF2, 17% in vdW-DF2 and 36% in RPBE. Against the RPA on its own structures, on Cu, Ru, Mo and TiN, r²SCAN+rVV10 bound molecules more strongly by 0.42 eV on average (44%, in 38 cases), and atoms and radicals by 0.45 eV (12%, in 17). rev-vdW-DF2 did so by 21% and 13%. In 70 random cases, two searches that were at least as thorough as this one differed by over 0.05 eV in five (by up to 1.2 eV, or about 50%), and in a sixth only one of them found a minimum with the molecule whole. So a lower structure is missed in a few per cent or more. In 25 cases, 1.3 to 2 times the area moved the energy by 0.02 eV on average (1%), and 0.19 at most. On ten metallic faces two more held layers moved CO's and O's energies by 0.06 eV on average (2%), and by 0.13 at most.", "notes": ["This ordered crystal is a model of the cubic phase, whose N atoms are disordered.", "The energies here count from a higher, metastable form."], "adsorption_energy_eV": {"r²SCAN+rVV10": -1.81, "rev-vdW-DF2": -1.68, "vdW-DF2": -1.43}, "agreement": "The 3 functionals agree on the sign. They span 0.38 eV, or 21% of r²SCAN+rVV10's value.", "log10_of_the_desorption_rate_per_s": {"about": "Only an estimate, which takes the binding energy for the barrier. Its prefactor of 1e16 per second is assumed, and could be off by two or three powers of ten. Each 0.1 eV of error in the energy is about another, and r²SCAN+rVV10 mostly binds too strongly, so the true rate is probably higher, and may lie outside the range. A reaction may come first.", "150 °C": {"r²SCAN+rVV10": -6, "range_over_the_functionals": [-6, -1]}, "300 °C": {"r²SCAN+rVV10": 0, "range_over_the_functionals": [0, 3]}}, "in_r²SCAN+rVV10": {"geometry": {"about": "A bond here is a distance within 0.4 Å of the sum of two covalent radii, or 0.3 Å with H.", "binding": "Its N is bonded to 1 W of the surface.", "bonds_to_the_surface": {"adsorbate N (which had bonds to 2 C and 1 H) to surface W (which had 3 N among its neighbours)": {"ang": [2.27], "bond_index_ICOBI": [0.42]}}, "height_of_its_lowest_N_over_the_outermost_N_and_W_ang": 2.2, "its_most_changed_bonds_free_and_adsorbed_ang": {"C–N": [[1.452, 1.479], [1.452, 1.476]], "C–H": [[1.103, 1.093], [1.103, 1.095], [1.09, 1.092], [1.09, 1.092]]}, "angles_free_and_adsorbed_deg": {"at its bonded N": [[109.4, 109.4, 112.1], [107.0, 107.4, 109.6]]}, "largest_move_in_the_slab_but_for_H_ang": {"N": 0.07}, "shortest_distance_to_its_periodic_images_ang": 8.04}, "parts_of_the_energy_eV": {"straining_the_slab": 0.12, "straining_the_adsorbate": 0.04, "joining_the_two_in_those_shapes": -1.97}, "rVV10's_term_within_the_whole_eV": -0.38, "bader_charges_e": {"net_on_the_adsorbate's_atoms": 0.02, "at_its_closest_bonds_before_and_after": {"adsorbate N (which had bonds to 2 C and 1 H)": [-1.03, -1.1], "surface W (which had 3 N among its neighbours)": [1.0, 1.15]}}, "dipole_of_the_free_adsorbate_debye": 0.97, "work_function_clean_and_covered_eV": [3.88, 3.3], "d_band_centre_of_the_clean_site_from_the_fermi_level_eV": {"W": -0.34}, "structure": {"about": "In Å, from the slab's nearest atom, with z along the outward normal.", "cell_ang": [[12.103, 0.0, 0.0], [0.0, 12.103, 0.0], [0.0, 0.0, 27.0]], "adsorbate": ["C 1.29 -0.11 2.93", "N 0.00 0.15 2.27", "C -1.07 -0.58 2.98", "H 2.06 0.54 2.50", "H 1.22 0.10 4.01", "H 1.57 -1.15 2.77", "H -0.21 1.14 2.37", "H -2.05 -0.28 2.58", "H -1.03 -0.37 4.05", "H -0.95 -1.65 2.81"], "nearest_atoms_of_the_slab": ["W 0.00 0.00 0.00", "N 1.52 1.53 0.16", "N -1.53 -1.53 0.15", "W 3.05 0.02 -0.17", "W -3.04 -0.01 -0.16", "W 0.01 3.06 -0.16", "W -0.02 -3.04 -0.16", "W 3.01 -3.02 -0.06", "W 3.05 3.06 -0.06", "W -3.07 -3.06 -0.06", "N -4.54 1.51 0.20"]}}, "as_the_other_functionals_relaxed_it": {"rev-vdW-DF2": {"lattice_longer_by_percent": 0.4, "bond_from_its_N_to_W_ang": 2.28}, "vdW-DF2": {"lattice_longer_by_percent": 2.9, "bond_from_its_N_to_W_ang": 2.37, "note": "Relaxed again without the adsorbate, its slab ended 0.08 eV below its first form in this functional, and its energies count from that lower one."}}, "orbital_levels_from_the_vacuum_eV": {"about": "An empty level within 1.2 eV of the vacuum is left out.", "r²SCAN+rVV10": {"free_adsorbate": {"highest_filled": -5.28}}}, "runs_below": "They are those on the slab with its adsorbate, and any that ran out of memory. The references' had like inputs, and are left out with their warnings. The first steps were stopped after six on purpose, which the DFT code can call a failure.", "run_times": ["relaxations with a learned potential, and not DFT (106 atoms): 38 s on one shared H100.", "search for poses with the learned potential PET-MAD-S 1.6.0 and D3 (106 atoms): 1,156 s on 16 vCPUs (Intel Xeon).", "r²SCAN+rVV10 first steps from several poses in the DFT code, 3 runs (106 atoms): 1,193 to 2,687 s each on 8 vCPUs (AMD EPYC, Intel Xeon).", "r²SCAN+rVV10 relaxation, 4 runs (106 atoms): 1,032 to 1,329 s each on 8 vCPUs (AMD EPYC, Intel Xeon).", "r²SCAN+rVV10 single point (106 atoms): 1,170 s on 16 vCPUs (Intel Xeon).", "rev-vdW-DF2 relaxation (106 atoms): 955 s on 8 vCPUs (Intel Xeon).", "rev-vdW-DF2 single point (106 atoms): 110 s on 16 vCPUs (AMD EPYC).", "vdW-DF2 relaxation (106 atoms): 1,983 s on 8 vCPUs (Intel Xeon).", "vdW-DF2 single point (106 atoms): 193 s on 16 vCPUs (Intel Xeon)."]}